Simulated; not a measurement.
{"formula": "WB", "space_group": "I4_1/amd", "property": "the elastic constants, and the bulk, shear and Young's moduli", "method": {"name": "small strains, starting from the crystal as relaxed in LDA", "program": "our DFT code", "run_in": "LDA", "as_run": ["Our DFT code strained the relaxed crystal, in LDA."], "in_general": "The cell is strained slightly along each independent direction, its atoms are relaxed, and the elastic constants are read from the stresses, in the ground state's own method and magnetic order. The moduli are Hill's means for a dense polycrystal at 0 K. They say how a perfect crystal gives at first, and nothing of when it yields or breaks. Our DFT code, VASP or ABINIT gives the forces and stresses, and our own scripts fit the constants to them. Outside our DFT code they also relax the atoms, and they correct VASP's stress for its cutoff."}, "notes": ["Our DFT code strained the relaxed crystal, in LDA."], "structure": {"origin_choice": 2, "cell": {"a": 3.101, "c": 16.772}, "sites": [["W", "8e", 0, 0.25, 0.072], ["B", "8e", 0, 0.25, 0.219]], "relaxed_in": "LDA", "starting_structure": "a measured one from the Crystallography Open Database"}, "values": {"bulk_modulus_in_GPa": 376, "shear_modulus_in_GPa": 223, "Young's_modulus_in_GPa": 558}, "notes_on_the_results": {"notes": ["Elastic constants in GPa (atoms relaxed under strains of about 2%, x along a and y in the plane of a and b): C₁₁ = 611, C₁₂ = 259, C₁₃ = 253, C₃₃ = 631, C₄₄ = 246, C₆₆ = 276.", "A polycrystal, by Hill's mean: bulk modulus 376 GPa, shear modulus 223 GPa, Young's modulus 558 GPa, Poisson's ratio 0.25."]}, "run_times": {"this_calculation": ["Our DFT code, LDA relaxation in a fixed cell for the elastic constants, 4 runs (8 atoms, 22×22×22 k-mesh): from 41 s (4 steps) to 2.2 min (5 steps) on 16 vCPUs, summing to 4.8 min."]}}